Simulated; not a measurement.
{"film": "amorphous In–Ga–Zn oxide (In:Ga:Zn = 1:1:2)", "atoms_in_a_cell": {"In": 18, "Ga": 18, "Zn": 36, "O": 90}, "method": "Plane-wave PAW calculations in our DFT code, on periodic amorphous cells of about 72 metal atoms, which a learned potential quenched and r²SCAN relaxed. The other methods are single points there, and the nuclei are at rest. DD-PBE0 has 1/ε∞ of exact exchange, and HISS is a double range-separated hybrid. DD-RSH-CAM has Thomas and Fermi's range here, counting the d shells, which isn't fitted to ε(q) as the published method's is. In the gaps that share is 0.28 and that range 1.28 Å⁻¹, while for ε∞ DD-PBE0's share is 1.11 over r²SCAN's ε∞ of the cell. The structures are from the one k-point (¼, ¼, ¼), and the levels and masses from a 2×2×2 mesh that includes Γ. Permittivities are by perturbation theory, with the field on a shifted 2×2×2 mesh. The middle of the smooth cutoff is at 540 eV, or 510 in the hybrids and 570 in TASK, and the ageing's trials were at 330.", "film's_making": "The film is modelled by 8 cubic, periodic and stoichiometric cells of 162 atoms, with no surface and no hydrogen of their own. A learned potential cooled each from a melt, at 30 K/ps from 1,900 to 700 K, at no pressure. Most compositions were cooled more slowly, but those like this one then tend to crystallise. r²SCAN relaxed the cells to zero pressure, though a cube keeps a shear stress of about 1 GPa, and aged them: it put a vacancy (neutral, and +2) or a proton at each O, or a hydride beside each metal atom, relaxed, undid that and relaxed again, and kept any form that was over 0.04 eV lower with no O–O or metal–metal bond. A wider search can still find lower ones. A sputtered or ALD film isn't made so, and its structure may differ.", "definitions": "The gap is from the highest filled level to the lowest empty one. The former is a localised tail state, so it isn't a Tauc gap. An edge's zero is the electrostatic potential within 0.5 Å of the O nuclei, less the free atom's, as a mean. It depends on the PAW datasets, so only changes between films in one method mean anything. Those aren't band offsets, since the zero moves with O's neighbours, as a core level does. The mass is the mean of three at the conduction band's minimum, with no carriers. The ions' part is harmonic and at fixed strain, and one soft mode can raise it greatly, so a film's is its cells' median. A metal atom is bonded to each O within 2.65 Å for In, 2.4 for Ga and 2.5 for Zn. The number of atoms that a state is spread over is the inverse of the sum of their shares' squares. Bragg strength is the mean of the three largest |⟨exp(ik·r)⟩|², and crystal-like atoms are counted by Steinhardt's q₆, each for the more ordered of the cations and the anions. A cell that passed 0.35 or 25% was dropped.", "known_errors": "In one cell of InGaZnO₄, Γ alone gave gaps within 0.05 eV (1.1%) of this mesh's in r²SCAN, TASK, HSE06, PBE0, DD-RSH-CAM and G₀W₀, and finer meshes raised r²SCAN's ε∞ by 0.4%. G₀W₀'s gap there, at Γ, was 21% wider from HSE06 than from r²SCAN. Before any ageing, eight cells of InGaZnO₄ that were three times as large had mean gaps at Γ 11 ± 4% narrower in r²SCAN and 7 ± 2% in HSE06 than eight of this size (with standard errors). So the gap isn't converged in size, probably since a larger cell holds a deeper tail state. In r²SCAN those cells were 1.3 ± 0.8% denser, and their mean bonds 0.1 to 0.2% longer. For ten cells drawn at random across the films, r²SCAN in VASP (at 600 eV, with its own PAW datasets) gave gaps at Γ 1.2 to 2.7% narrower than our DFT code's, and pressures of 0.8 to 1.1 GPa, which our DFT code's stiffnesses turn into 0.8 to 1.2% more volume. With harder datasets, at 750 eV and Γ alone, one of them had −0.6 GPa.", "lab_check": "Against measured films, r²SCAN's densities of InGaZnO₄, In₂O₃ and Ga₂O₃ were 2.3% off and the peaks of six bond lengths 0.9% (root mean squares), within our bars of 5 and 2%. Ten measured gaps, of eight compositions from In:Ga:Zn 1:0:1 to Ga₂O₃, were compared with the nearest of ours. On average HSE06's were 21% too narrow, which misses our bar of 15%, r²SCAN's 56%, TASK's 25% and those of G₀W₀ on r²SCAN 6%, while HISS's were 8% too wide, DD-PBE0's 9% and DD-RSH-CAM's 34%. A measured gap is an extrapolated onset, which leaves out the tail states that set these. HSE06's changes with composition were off by 18% of the measured changes (0.14 eV), within our bar of 50%. With no bar set, for InGaZnO₄ and Ga₂O₃ the root of DD-PBE0's ε∞ was 3 to 5% under the refractive index at 620 to 980 nm, and that ε∞ with the ions' part was 1 and 10% over the static permittivity. The masses and edges weren't checked.", "cell": 7, "structure_in_r²SCAN": {"cube's_side_Å": 12.9094, "positions_Å": ["In 8.811 12.888 9.557", "In 6.275 12.687 11.778", "In 3.205 3.183 9.490", "In 4.846 8.030 6.601", "In 5.133 7.409 3.392", "In 11.110 5.595 0.588", "In 11.550 6.231 4.543", "In 12.872 3.920 2.477", "In 9.540 10.512 2.981", "In 11.149 2.606 4.995", "In 7.939 9.989 10.997", "In 10.427 2.949 11.166", "In 0.931 6.700 1.567", "In 3.213 4.058 1.983", "In 4.922 9.350 10.043", "In 1.935 8.899 8.818", "In 2.901 6.939 11.350", "In 12.082 7.957 7.402", "Ga 5.401 4.622 12.109", "Ga 8.989 8.998 6.099", "Ga 9.251 8.404 0.240", "Ga 7.517 1.749 4.421", "Ga 3.584 8.798 0.633", "Ga 10.629 5.718 9.879", "Ga 2.913 12.469 10.247", "Ga 4.650 2.931 4.941", "Ga 9.512 0.142 0.063", "Ga 9.361 6.064 7.266", "Ga 1.937 0.853 2.032", "Ga 4.488 6.007 8.965", "Ga 9.832 3.131 8.079", "Ga 5.531 0.005 5.809", "Ga 3.914 10.918 7.542", "Ga 11.557 12.352 4.268", "Ga 12.056 8.915 0.957", "Ga 7.603 2.751 0.193", "Zn 6.458 10.250 4.612", "Zn 1.335 5.585 8.738", "Zn 0.959 0.920 4.770", "Zn 6.943 2.620 10.013", "Zn 0.084 0.662 11.972", "Zn 0.925 4.011 11.780", "Zn 1.859 0.690 7.506", "Zn 7.226 12.319 2.081", "Zn 3.919 11.903 0.472", "Zn 2.960 5.599 4.423", "Zn 7.405 7.276 8.698", "Zn 1.851 8.270 5.633", "Zn 9.405 3.951 2.708", "Zn 6.365 9.857 1.378", "Zn 5.166 0.970 8.598", "Zn 8.281 4.302 5.220", "Zn 7.614 5.880 1.179", "Zn 3.552 1.862 12.430", "Zn 1.355 10.350 11.957", "Zn 6.285 7.603 12.041", "Zn 12.874 11.692 9.375", "Zn 2.967 11.492 4.651", "Zn 6.134 4.433 2.992", "Zn 8.773 12.230 6.063", "Zn 0.098 9.472 3.788", "Zn 0.850 10.916 6.470", "Zn 8.477 7.170 3.828", "Zn 10.235 10.649 8.396", "Zn 12.851 7.371 11.009", "Zn 10.997 10.845 11.643", "Zn 6.885 10.835 7.875", "Zn 5.285 1.461 1.935", "Zn 2.046 3.552 6.724", "Zn 12.342 11.855 1.252", "Zn 12.800 2.422 9.201", "Zn 11.559 0.342 7.296", "O 4.471 5.495 2.986", "O 10.835 2.135 6.936", "O 4.523 1.486 5.982", "O 12.779 7.952 5.179", "O 10.494 9.307 7.131", "O 4.796 8.873 1.989", "O 11.256 12.661 12.605", "O 6.051 8.399 4.956", "O 9.439 8.702 4.328", "O 6.054 10.838 10.872", "O 4.465 8.409 11.923", "O 8.234 7.457 6.817", "O 9.229 1.983 12.604", "O 7.000 6.393 2.989", "O 9.270 6.645 0.706", "O 12.076 1.174 3.830", "O 3.601 0.787 1.212", "O 11.025 6.297 6.594", "O 6.953 3.691 11.627", "O 2.650 7.193 0.518", "O 1.117 7.241 7.728", "O 5.396 12.216 7.583", "O 1.440 8.674 10.876", "O 10.313 9.197 1.522", "O 4.081 0.091 11.579", "O 5.768 6.577 7.838", "O 0.538 8.692 2.108", "O 9.056 2.210 9.547", "O 12.275 4.206 4.498", "O 9.141 2.636 4.248", "O 4.910 11.422 4.933", "O 1.247 5.754 10.737", "O 7.817 10.462 6.150", "O 3.645 7.667 9.426", "O 4.312 3.576 0.263", "O 7.314 0.599 5.847", "O 7.660 3.875 1.695", "O 1.200 3.593 8.519", "O 12.178 7.377 12.830", "O 4.604 2.880 3.078", "O 2.299 2.751 11.294", "O 1.202 12.093 10.906", "O 9.801 9.288 11.618", "O 7.466 8.913 0.086", "O 6.835 8.213 10.257", "O 11.005 11.572 9.886", "O 9.443 5.463 4.147", "O 11.873 11.042 2.982", "O 3.221 4.948 8.269", "O 6.053 6.040 0.125", "O 10.522 4.980 11.571", "O 8.346 10.791 9.090", "O 9.793 11.977 4.484", "O 5.232 2.830 9.128", "O 0.811 0.174 0.790", "O 1.578 10.107 4.831", "O 2.048 12.847 3.606", "O 8.501 12.225 11.610", "O 0.098 0.574 8.563", "O 12.423 2.349 11.162", "O 3.071 9.230 7.020", "O 9.024 6.141 9.088", "O 4.408 5.388 10.748", "O 3.348 4.082 5.475", "O 11.748 7.091 9.466", "O 5.842 11.647 0.779", "O 1.155 1.959 6.258", "O 12.507 10.334 12.805", "O 7.409 10.463 2.942", "O 6.592 0.808 3.201", "O 1.743 5.294 2.926", "O 2.579 11.953 6.708", "O 10.912 3.735 1.623", "O 2.792 10.406 0.328", "O 9.098 12.244 1.621", "O 11.966 6.215 2.511", "O 12.498 12.281 5.856", "O 9.776 12.553 7.675", "O 11.073 3.967 9.177", "O 0.362 4.820 0.511", "O 8.837 4.285 7.037", "O 3.310 10.804 9.395", "O 6.467 1.342 0.333", "O 5.407 9.621 7.949", "O 3.470 7.326 5.032", "O 0.297 10.098 8.164", "O 3.128 0.932 9.001", "O 1.624 2.655 2.227", "O 6.785 0.663 9.867", "O 6.576 3.432 4.751"], "greatest_shear_stress_from_being_held_cubic_GPa": 1.1}, "network_in_r²SCAN": {"percent_of_atoms_by_their_number_of_bonds": {"In": {"4": 6, "5": 33, "6": 61}, "Ga": {"4": 94, "5": 6}, "Zn": {"3": 3, "4": 92, "5": 6}, "O": {"2": 1, "3": 44, "4": 54}}, "bonds'_quartiles_Å": {"In–O": [2.109, 2.152, 2.238], "Ga–O": [1.824, 1.853, 1.875], "Zn–O": [1.934, 1.969, 2.043]}, "percent_of_linked_polyhedra_that_share": {"a corner": 84, "an edge": 15, "a face": 1}, "radius_of_a_cell's_widest_void_to_the_nuclei_Å": 2.6, "Bragg_strength": 0.17, "percent_of_crystal-like_atoms": 6, "mean_Bader_charges_e": {"In": 1.94, "Ga": 1.93, "Zn": 1.3, "O": -1.3}}, "edge_states_in_HSE06": {"highest_filled": {"atoms_that_it_is_spread_over": 10, "percent_on": {"In": 0, "Ga": 1, "Zn": 19, "O": 79}}, "lowest_empty": {"atoms_that_it_is_spread_over": 144, "percent_on": {"In": 17, "Ga": 10, "Zn": 23, "O": 50}}}, "warnings_on_these_values": ["permittivities: soft_polar_mode"], "values": {"gap, in eV": {"r²SCAN": 1.4, "TASK": 2.39, "HSE06": 2.58, "HISS": 3.47, "DD-PBE0": 3.57, "DD-RSH-CAM": 4.41, "G₀W₀ on r²SCAN": 3.12}, "valence edge against a reference at the O atoms, in eV": {"r²SCAN": -10.12, "TASK": -10.59, "HSE06": -10.99, "HISS": -12.0, "DD-PBE0": -11.63, "DD-RSH-CAM": -12.5}, "conduction edge against a reference at the O atoms, in eV": {"r²SCAN": -8.72, "TASK": -8.21, "HSE06": -8.42, "HISS": -8.54, "DD-PBE0": -8.06, "DD-RSH-CAM": -8.09}, "electron's effective mass, in m₀": {"r²SCAN": 0.249, "TASK": 0.311, "HSE06": 0.279}, "optical permittivity ε∞": {"r²SCAN": 3.89, "DD-PBE0": 3.44}, "ions' part of the static permittivity": {"r²SCAN": 7.1}, "density, in g/cm³": {"r²SCAN": 5.49}, "mean In–O bond, in Å": {"r²SCAN": 2.183}, "mean Ga–O bond, in Å": {"r²SCAN": 1.86}, "mean Zn–O bond, in Å": {"r²SCAN": 1.994}, "mean number of bonds of In": {"r²SCAN": 5.56}, "mean number of bonds of Ga": {"r²SCAN": 4.06}, "mean number of bonds of Zn": {"r²SCAN": 4.03}, "mean number of bonds of O": {"r²SCAN": 3.53}}, "ageing_in_r²SCAN": {"trials": 464, "of_which_lowered_the_cell": 1, "lower_forms_taken": 1, "each_cell's_fall_in_energy_eV": [0.07], "like_trials_afterwards_at_random_sites": 24, "falls_of_over_0.04_eV_in_those": []}, "note_on_the_runs": "A run of the ageing, or of its test, holds dozens to hundreds of relaxations, of which only the longest gives the steps and atoms below. A figure in a warning there is one run's.", "run_times": ["anneals by molecular dynamics, and relaxations with a learned potential, and not DFT, 5 runs (162 atoms): 123 to 1,066 s each on one shared H100.", "r²SCAN relaxation of the atoms and the volume, in our DFT code, 2 runs (162 atoms): 10 to 14 s each on one H200.", "r²SCAN relaxations that age the cell, in our DFT code, 2 runs (161 atoms): 422 to 1,222 s each on one H200.", "permittivities by perturbation theory, in r²SCAN and then DD-PBE0, in our DFT code (162 atoms): 168 s on one H200.", "single points in r²SCAN, TASK, HSE06, HISS, DD-PBE0, DD-RSH-CAM, with the search for lower states, in our DFT code (162 atoms): 192 s on one H200.", "G₀W₀ on r²SCAN, in our DFT code (162 atoms): 35 s on one H200.", "effective masses by perturbation theory, in r²SCAN, TASK and HSE06, in our DFT code (162 atoms): 21 s on one H200.", "r²SCAN relaxations that test the cell's ageing, in our DFT code (161 atoms): 94 s on one H200."]}